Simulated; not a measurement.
{"formula": "PrZr2F11", "space_group": "Ibam", "property": "effective masses", "method": {"name": "r²SCAN without spin–orbit coupling or phonons, as the bare bands' conductivity masses, averaged over each edge's carriers at 300 K", "program": "Our DFT code and BoltzTraP2 26.3.1"}, "notes": ["A carrier's mass is the harmonic mean over directions.", "The distance to the next band is the least at one k-point, among the states within 0.1 eV of the edge.", "Real 4f levels, which are left out, can lie within the gap, and then take the place of a band edge.", "Coordinates of k are in the reciprocal axes of the conventional cell.", "The remaining notes are on the crystal's structure and ground state.", "Pr is calculated as trivalent, with its 4f electrons held in the core, so their moment and levels are left out. Its PAW file is pslibrary's, regenerated with an added f projector that was set by agreement with VASP.", "Pr's filled 4f level can really lie above the anions' bands, and narrow the gap greatly.", "The gap in r²SCAN is usually too narrow, unless a real 4f level lies inside it."], "caution": "Some of these results are doubtful; see the notes after them.", "values": {"electron_mass_mₑ": 3.1, "electron_masses_by_direction_mₑ": {"along a": 1.9, "along b": 2.4, "along c": 30}, "electron_density_of_states_mass_mₑ": 6.0, "effective_density_of_conduction_states_at_300_K_per_cm3": 3.7e+20, "conduction_bottom_at": "Γ", "distance_to_the_next_conduction_band_eV": 0.02, "hole_mass_mₑ": 11, "hole_masses_by_direction_mₑ": {"along b": 7.7, "along a": 12, "along c": 15}, "hole_density_of_states_mass_mₑ": 10, "effective_density_of_valence_states_at_300_K_per_cm3": 8.4e+20, "valence_top_at": "near k = (0.75, 0, 0)", "distance_to_the_next_valence_band_eV": 0.0}, "structure": {"cell": {"a": 7.801, "b": 10.098, "c": 11.017}, "sites": [["Pr", "4a", 0, 0, 0.25], ["Zr", "8j", 0.1329, 0.3193, 0], ["F", "4d", 0.5, 0, 0], ["F", "8j", 0.13, 0.7193, 0], ["F", "16k", 0.1028, 0.1858, 0.1365], ["F", "16k", 0.2353, 0.0766, 0.3714]], "relaxed_in": "r²SCAN", "starting_structure": "a measured one from the Crystallography Open Database"}, "ground_state": {"method": "r²SCAN", "program": "our DFT code", "energy_above_hull_meV_per_atom": 10, "magnetic_order_without_4f_moments": "none"}, "notes_on_the_results": {"on_the_method": {"known_error": "We have no test on bands as narrow as its electrons' and holes', whose masses depend strongly on the functional, and whose real carriers often hop as small polarons."}}, "run_times": {"this_property": ["Our DFT code, r²SCAN single point with band energies, 6 runs (28 atoms, 3×3×3 k-mesh): from 8 s (bands at 16 k-points) to 47 s (bands at 320 k-points) on 16 vCPUs (AMD EPYC), summing to 2.5 min.", "Our DFT code, r²SCAN single point with band energies (28 atoms, 3×3×3 k-mesh, bands at 2 k-points): 13 s on 4 vCPUs (AMD EPYC).", "BoltzTraP2, band interpolation and Boltzmann transport (28 atoms, 17 bands, 357 irreducible k-points): 21 s on 4 vCPUs (AMD EPYC).", "Together these used 43 vCPU-minutes."]}}